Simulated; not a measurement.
{"material": "amorphous SiO₂/largely crystalline HfO₂ with an oxide layer of 75% Yb and 25% Ba", "family": "dipole layers between amorphous silica and largely crystalline hafnia", "design": {"dopant": "Ba", "codopant": "Yb", "share": 75}, "added_cations_1e14_per_cm2": {"Ba": 1.81, "Yb": 5.44}, "method": "Learned potentials made this structure. NEP89 quenched the two films, and PET-MAD relaxed them, and then, with every mass set to 25 u, melted the middle of the stack at 5000 K, held it at 3200 K for 4.5 ps, cooled it to 1400 K in 9 ps and then to 100 K, and relaxed it. r²SCAN in VASP at 420 eV (PAW, Γ point, dipole correction) then relaxed it for up to 12 steps, towards 0.12 eV/Å. Atoms tagged 0 stayed where the potentials put them, and those tagged 2 moved as one body. A threshold shift is the vacuum step of a blank, which is the same stack with a layer of HfO₂, less this stack's. The learned potential is poor for open 4f shells, so it melted Lu in place of Yb, and only the DFT relaxation tells the two apart. There Yb is trivalent, with its 4f electrons held in the core, so their levels are left out of the gap. Our DFT code has no PAW file of Eu, Gd or Yb with 4f in the core, so VASP calculated these cells. The undoped ones are our DFT code's.", "check_against_measurements": "This method missed its check: for six elements, differences between mean shifts were 0.32 V off, where 0.25 was allowed and predicting no change gives 0.44. That supports a large change's direction, and not its size. The other quantities are unchecked. No measured shift was compared for Ba. No measured shift was compared for Yb.", "limits": "There is no silicon channel, gate metal or fixed charge, and the layer was put at the interface by hand. The potentials have no explicit long-range electrostatics. PET-MAD's energies favour large dipoles more than r²SCAN's do, so it probably exaggerates differences between layers. The slab's free faces can set its gap. The melt's height is fixed by an assumed volume for each oxide, which the added thickness mostly repeats.", "note": "This is one small glass. Its step scatters from glass to glass by 0.6 to 1.2 V, depending on the layer, so only the mean of many is a prediction. A state's shares are of its weight inside VASP's PAW spheres, and another division would give other shares.", "zero_of_the_shifts": "The blank only adds HfO₂ to HfO₂, which should shift nothing, yet its vacuum step lies 0.26 ± 0.05 V from that of the stack with no layer, for an unknown cause. So the zero of these shifts is unsure by about that much, and those from the blank were mostly more negative than the measured ones.", "threshold_shift_of_all_cells_V": {"mean": -0.688, "standard_error": 0.084, "cells": 128, "mean_from_the_stack_with_no_layer": -0.423}, "r2SCAN": {"vacuum_step_hafnia_less_silica_eV": 0.213, "slab_gap_eV": 3.799, "highest_filled_state_shares": {"Si": 0.0, "O": 0.94, "Hf": 0.06, "Ba": 0.0, "Yb": 0.0}, "lowest_empty_state_shares": {"Si": 0.33, "O": 0.5, "Hf": 0.01, "Ba": 0.0, "Yb": 0.15}, "threshold_shift_V": -2.295, "largest_force_left_eV_per_angstrom": 0.289, "dopants": {"Ba": {"effective_coordination_number": 6.15, "oxygen_bond_angstrom": 2.793, "share_of_its_oxygens_on_Si": 0.5, "share_of_its_oxygens_on_Hf": 0.64}, "Yb": {"effective_coordination_number": 5.38, "oxygen_bond_angstrom": 2.188, "share_of_its_oxygens_on_Si": 0.64, "share_of_its_oxygens_on_Hf": 0.52}}, "Si_O_Si_bridges": 37, "oxygens_on_one_Si": 22, "O_O_bonds": 0}, "structure_from_the_learned_potentials": {"cell_angstrom": [10.5, 10.5, 29.0], "elements": "Si Si Si O O Si O Si O O O O O Si O Si O Si O O O Si O O Si O O O O O Si Si Si O Si Si O Si O O O O Si O Si O O O O O Si Si O O O Si Si O O O Si O O Si O O O O O O O O Hf O O O Hf O O O O O O O O O O O Hf Hf O O O O Hf O Hf Hf Hf Hf Hf O O O O Hf O Hf O Hf Hf O O O O Hf O O Hf O Hf Hf Hf O O Hf Hf O Hf Hf O O O O Hf O O O O O O O O O O O O Ba Yb O O Yb Yb Ba O O O O Yb O Yb O Yb", "tags": "1000001001111010101000100000111111001100000110100011111111101111011010001222122122122221111112211121212112121222112111222112211122122121112212211111111111111111111", "positions_angstrom": [[2.671, 9.955, 15.088], [4.351, 6.326, 8.676], [2.448, 8.462, 7.827], [2.838, 4.144, 5.987], [7.627, 9.33, 5.129], [5.653, 1.527, 7.576], [5.065, 0.901, 8.953], [7.677, 0.293, 5.824], [6.146, 0.677, 6.257], [4.907, 9.643, 10.633], [10.305, 9.794, 9.178], [3.852, 6.209, 10.25], [7.728, 1.639, 14.523], [7.079, 5.138, 5.929], [8.774, 1.225, 9.673], [1.261, 4.443, 6.237], [1.829, 4.396, 10.289], [0.442, 7.311, 6.178], [4.334, 3.364, 13.893], [1.574, 8.473, 6.444], [0.241, 3.421, 5.436], [9.214, 2.897, 5.752], [9.184, 5.9, 12.155], [8.537, 1.519, 5.093], [8.112, 7.9, 5.759], [5.745, 7.101, 8.518], [7.882, 7.853, 7.38], [10.353, 6.924, 7.628], [9.809, 4.598, 9.912], [0.169, 0.725, 11.572], [0.065, 8.131, 8.988], [10.367, 0.77, 9.994], [9.882, 3.636, 15.326], [10.044, 7.347, 10.262], [7.291, 6.694, 8.369], [4.309, 4.074, 6.665], [2.71, 9.807, 13.476], [7.171, 0.461, 15.51], [3.362, 9.729, 8.175], [4.557, 2.524, 6.978], [8.149, 4.062, 5.368], [8.451, 0.153, 7.241], [8.473, 1.536, 8.11], [2.605, 0.499, 10.227], [3.892, 10.346, 9.58], [7.405, 5.312, 7.521], [1.645, 8.167, 9.177], [3.285, 7.091, 7.741], [7.002, 2.208, 8.18], [9.685, 7.836, 5.325], [7.897, 9.537, 13.292], [9.238, 5.976, 10.56], [7.819, 6.358, 9.846], [9.815, 7.438, 14.442], [3.521, 8.751, 15.711], [8.726, 6.758, 13.481], [4.824, 2.929, 12.398], [4.51, 1.369, 12.122], [0.65, 4.637, 15.377], [4.376, 4.826, 8.1], [3.079, 5.009, 11.09], [1.122, 9.983, 15.665], [2.725, 5.469, 12.603], [0.648, 3.835, 9.336], [0.984, 4.418, 7.856], [0.565, 2.19, 9.418], [7.733, 0.023, 12.047], [9.368, 2.627, 7.35], [7.76, 5.737, 14.261], [7.318, 6.586, 5.195], [1.026, 5.926, 5.599], [5.529, 4.662, 5.74], [1.731, 4.947, 17.373], [3.813, 6.366, 22.085], [6.301, 1.12, 23.844], [3.814, 9.865, 22.086], [1.191, 2.773, 19.816], [6.343, 6.366, 21.887], [1.096, 6.362, 21.908], [7.931, 5.621, 18.681], [6.3, 4.617, 23.841], [3.501, 1.112, 23.905], [8.557, 7.579, 16.784], [8.74, 8.114, 23.907], [1.055, 4.612, 23.864], [6.3, 8.122, 23.837], [9.07, 2.859, 22.092], [7.767, 7.978, 12.856], [9.733, 8.974, 15.882], [2.872, 6.623, 20.051], [4.669, 7.638, 20.212], [10.135, 4.121, 20.213], [5.153, 4.788, 20.25], [6.342, 9.873, 21.883], [2.352, 6.363, 23.488], [4.571, 2.885, 18.077], [9.324, 7.377, 18.66], [9.097, 4.022, 18.501], [10.188, 1.111, 22.387], [5.736, 2.927, 19.641], [7.593, 9.864, 23.472], [5.519, 6.828, 15.131], [1.097, 9.864, 21.906], [5.582, 6.561, 17.783], [2.854, 6.52, 18.058], [2.352, 2.861, 23.487], [6.05, 3.959, 15.859], [10.185, 4.61, 22.39], [0.033, 5.826, 18.028], [7.593, 6.364, 23.474], [2.352, 9.863, 23.488], [9.07, 9.862, 22.09], [7.578, 8.024, 19.51], [10.126, 8.268, 20.307], [6.345, 2.862, 21.884], [0.889, 9.813, 19.678], [9.306, 3.571, 13.794], [1.859, 1.01, 18.826], [7.593, 2.86, 23.473], [3.5, 8.113, 23.904], [4.932, 4.615, 22.368], [4.681, 2.548, 16.204], [6.268, 6.565, 19.676], [1.097, 2.857, 21.905], [3.816, 2.864, 22.088], [2.37, 4.218, 14.239], [4.118, 7.041, 16.448], [1.547, 2.606, 13.346], [4.93, 8.117, 22.366], [4.933, 1.115, 22.367], [0.471, 3.166, 17.907], [1.056, 8.114, 23.864], [8.739, 4.61, 23.905], [2.266, 4.473, 19.419], [10.186, 8.113, 22.39], [3.246, 0.891, 15.608], [10.386, 9.107, 17.942], [6.708, 9.767, 14.411], [1.057, 1.115, 23.864], [8.743, 1.11, 23.906], [2.874, 5.727, 15.639], [9.07, 6.363, 22.095], [3.499, 4.615, 23.902], [5.926, 0.978, 16.356], [5.237, 1.185, 20.282], [7.606, 2.764, 18.966], [10.338, 2.07, 15.514], [4.714, 7.988, 12.984], [6.286, 0.911, 10.941], [2.215, 8.392, 19.882], [8.33, 10.338, 16.462], [7.112, 5.94, 16.342], [9.782, 1.492, 13.484], [7.61, 0.036, 19.603], [2.662, 3.286, 16.216], [10.298, 1.069, 20.284], [8.754, 4.118, 16.388], [4.137, 3.789, 11.223], [1.48, 1.49, 16.752], [6.431, 2.966, 12.161], [2.346, 0.943, 12.22], [9.305, 9.931, 14.012], [7.182, 3.679, 14.076]]}, "structure_after_r2SCAN": {"cell_angstrom": [10.5, 10.5, 29.0], "elements": "Si Si Si O O Si O Si O O O O O Si O Si O Si O O O Si O O Si O O O O O Si Si Si O Si Si O Si O O O O Si O Si O O O O O Si Si O O O Si Si O O O Si O O Si O O O O O O O O Hf O O O Hf O O O O O O O O O O O Hf Hf O O O O Hf O Hf Hf Hf Hf Hf O O O O Hf O Hf O Hf Hf O O O O Hf O O Hf O Hf Hf Hf O O Hf Hf O Hf Hf O O O O Hf O O O O O O O O O O O O Ba Yb O O Yb Yb Ba O O O O Yb O Yb O Yb", "tags": "1000001001111010101000100000111111001100000110100011111111101111011010001222122122122221111112211121212112121222112111222112211122122121112212211111111111111111111", "positions_angstrom": [[2.652, 9.604, 14.988], [4.351, 6.326, 8.676], [2.448, 8.462, 7.827], [2.838, 4.144, 5.987], [7.627, 9.33, 5.129], [5.653, 1.527, 7.576], [5.092, 0.868, 8.944], [7.677, 0.293, 5.824], [6.146, 0.677, 6.257], [4.891, 9.547, 10.573], [10.266, 9.708, 9.119], [3.836, 6.146, 10.242], [7.726, 1.287, 14.35], [7.079, 5.138, 5.929], [8.778, 1.173, 9.66], [1.261, 4.443, 6.237], [1.858, 4.264, 10.248], [0.442, 7.311, 6.178], [4.338, 3.188, 13.788], [1.574, 8.473, 6.444], [0.241, 3.421, 5.436], [9.214, 2.897, 5.752], [9.254, 5.629, 12.088], [8.537, 1.519, 5.093], [8.112, 7.9, 5.759], [5.745, 7.101, 8.518], [7.882, 7.853, 7.38], [10.353, 6.924, 7.628], [9.801, 4.489, 9.824], [0.193, 0.556, 11.503], [0.073, 8.06, 8.998], [10.372, 0.679, 9.94], [9.872, 3.308, 15.231], [10.091, 7.227, 10.261], [7.291, 6.694, 8.369], [4.309, 4.074, 6.665], [2.711, 9.458, 13.373], [7.144, 0.11, 15.327], [3.362, 9.729, 8.175], [4.557, 2.524, 6.978], [8.149, 4.062, 5.368], [8.451, 0.153, 7.241], [8.473, 1.536, 8.11], [2.607, 0.507, 10.177], [3.9, 10.331, 9.569], [7.405, 5.312, 7.521], [1.654, 8.153, 9.18], [3.285, 7.091, 7.741], [7.002, 2.208, 8.18], [9.685, 7.836, 5.325], [7.924, 9.191, 13.118], [9.261, 5.856, 10.514], [7.846, 6.32, 9.826], [9.846, 7.108, 14.368], [3.502, 8.41, 15.636], [8.746, 6.426, 13.424], [4.824, 2.771, 12.294], [4.473, 1.22, 12.029], [0.632, 4.308, 15.303], [4.376, 4.826, 8.1], [3.107, 4.881, 11.046], [1.099, 9.645, 15.553], [2.735, 5.258, 12.571], [0.658, 3.742, 9.3], [0.984, 4.418, 7.856], [0.56, 2.097, 9.345], [7.747, -0.367, 11.839], [9.368, 2.627, 7.35], [7.754, 5.412, 14.178], [7.318, 6.586, 5.195], [1.026, 5.926, 5.599], [5.529, 4.662, 5.74], [1.682, 4.569, 17.29], [3.755, 5.897, 21.938], [6.243, 0.65, 23.697], [3.756, 9.396, 21.94], [1.118, 2.332, 19.691], [6.285, 5.897, 21.74], [1.038, 5.893, 21.761], [7.889, 5.209, 18.537], [6.242, 4.148, 23.694], [3.443, 0.643, 23.758], [8.52, 7.213, 16.66], [8.682, 7.644, 23.76], [0.997, 4.143, 23.717], [6.242, 7.653, 23.69], [9.012, 2.39, 21.946], [7.788, 7.62, 12.751], [9.709, 8.618, 15.788], [2.814, 6.168, 19.952], [4.621, 7.172, 20.094], [10.058, 3.667, 20.087], [5.127, 4.322, 20.113], [6.284, 9.404, 21.736], [2.294, 5.894, 23.341], [4.517, 2.416, 17.979], [9.268, 6.964, 18.53], [9.039, 3.604, 18.375], [10.13, 0.642, 22.24], [5.7, 2.459, 19.529], [7.535, 9.395, 23.325], [5.453, 6.447, 15.05], [1.039, 9.395, 21.76], [5.545, 6.188, 17.676], [2.842, 6.086, 17.97], [2.294, 2.392, 23.34], [6.021, 3.603, 15.795], [10.127, 4.141, 22.243], [-0.009, 5.42, 17.949], [7.535, 5.894, 23.327], [2.294, 9.394, 23.341], [9.012, 9.392, 21.944], [7.528, 7.567, 19.404], [10.072, 7.851, 20.16], [6.287, 2.393, 21.738], [0.853, 9.371, 19.548], [9.298, 3.242, 13.7], [1.805, 0.591, 18.703], [7.535, 2.391, 23.327], [3.442, 7.644, 23.757], [4.874, 4.146, 22.221], [4.642, 2.212, 16.105], [6.219, 6.113, 19.559], [1.039, 2.388, 21.758], [3.758, 2.395, 21.942], [2.369, 3.965, 14.176], [4.072, 6.69, 16.381], [1.574, 2.321, 13.292], [4.872, 7.648, 22.219], [4.875, 0.646, 22.22], [0.422, 2.764, 17.793], [0.998, 7.645, 23.718], [8.681, 4.141, 23.758], [2.192, 4.04, 19.316], [10.128, 7.644, 22.243], [3.223, 0.56, 15.464], [10.362, 8.686, 17.804], [6.695, 9.438, 14.202], [0.999, 0.646, 23.718], [8.685, 0.64, 23.759], [2.82, 5.411, 15.558], [9.012, 5.894, 21.948], [3.441, 4.146, 23.756], [5.883, 0.632, 16.135], [5.196, 0.716, 20.145], [7.561, 2.345, 18.832], [10.325, 1.741, 15.422], [4.719, 7.679, 12.953], [6.323, 0.727, 10.92], [2.15, 7.928, 19.761], [8.283, 9.965, 16.29], [7.066, 5.583, 16.263], [9.797, 1.169, 13.427], [7.578, -0.425, 19.515], [2.652, 2.957, 16.113], [10.247, 0.611, 20.149], [8.709, 3.756, 16.268], [4.237, 3.714, 11.122], [1.464, 1.137, 16.642], [6.443, 2.713, 12.087], [2.373, 0.677, 12.22], [9.308, 9.589, 13.87], [7.181, 3.351, 14.027]]}, "run_times": ["melt and quench of 2 cells with the learned potential PET-MAD, 64 runs (163 atoms): 3,443 to 9,035 s each on 4 vCPUs (AMD EPYC, Intel Xeon).", "r²SCAN relaxation in VASP, 128 runs (163 atoms): 1,469 to 5,126 s each on 16 vCPUs (AMD EPYC, Intel Xeon).", "HSE06 single point in VASP, 4 runs (163 atoms): 1,320 to 2,649 s each on 16 vCPUs (AMD EPYC, Intel Xeon)."]}